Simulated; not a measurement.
{"formula": "Hf0.5Zr1.5CuSb3", "space_group": "P-4m2", "property": "random alloy", "of": {"alloy": "(Hf1-xZrx)2CuSb3", "x": 0.75}, "method": {"name": "r²SCAN on a special quasirandom cell of 60 atoms, at 0 K and without the entropy of mixing", "program": "The DFT code, and icet 4.0 for the arrangement", "known_error": "We have no test on such alloys, and in our tests on eight alloys of two metals, the mixing energy missed the measured or fitted one by 17 meV per atom on average, and by 48 in Cu–Au."}, "notes": ["Neither end member was found to have moments, and the cell was calculated without spin.", "The distances are means over each shared site's 9 nearest atoms."], "structure": {"cell": {"a": 3.92, "c": 8.612}, "sites": [[{"Hf": 0.25, "Zr": 0.75}, "2g", 0, 0.5, 0.2629], ["Cu", "1a", 0, 0, 0], ["Sb", "1b", 0.5, 0.5, 0], ["Sb", "2g", 0, 0.5, 0.6232]], "relaxed_in": "r²SCAN", "starting_structure": "one between the relaxed Hf2CuSb3 and Zr2CuSb3, both begun in the structure of Hf2CuSb3, which is a measured one from the Crystallography Open Database"}, "values": {"mixing_energy_meV_per_atom": -0.1, "interaction_parameter_eV_per_shared_site": -0.002, "formation_energy_eV_per_atom": -0.495, "density_g_per_cm3": 8.22, "volume_Å3_per_atom": 22.06, "volume_above_vegards_law_percent": 0.0, "mean_nearest_neighbour_distances_Å": {"Hf–Cu": 2.98, "Hf–Sb": 2.97, "Zr–Cu": 3.0, "Zr–Sb": 2.98}}, "ground_state": {"method": "r²SCAN", "program": "dft", "energy_above_hull_meV_per_atom": 67}, "notes_on_the_results": {"notes": ["Among measured and predicted phases the hull is of Zr4CuSb7 (P4bm), HfSb (Cmcm), Cu and HfZr2Sb3 (Cmcm), and lies 67 meV per atom below the end members in this structure, from which the mixing energy is taken.", "The mixing energy takes the end members on the cell's own k-points, and would be −1.1 meV per atom with them on their usual meshes. In our tests on small cells of metals, the k-points left errors of up to 4 meV per atom in the mixing energy.", "The structure is the supercell's average, in Hf2CuSb3's symmetry, and the atoms lie up to 0.04 Å from its sites. A learned potential took the relaxation's first steps, and DFT finished it.", "The formation energy is relative to ω-Zr (lower in r²SCAN than its usual form), hcp Hf, fcc Cu and rhombohedral Sb."]}, "run_times": {"this_property": ["r²SCAN single point, 10 runs: from 7 s (6 atoms, 64 k-points, spin-polarised) to 64 s (12 atoms, 128 k-points, spin-polarised, light settings) on 4 vCPUs (AMD EPYC), summing to 3.8 min.", "r²SCAN single point (12 atoms, 128 k-points, spin-polarised, light settings): 21 s on 16 vCPUs (AMD EPYC).", "r²SCAN relaxation (6 atoms, 294 k-points, 4 steps): 23 s on 4 vCPUs (AMD EPYC).", "r²SCAN relaxation (6 atoms, 648 k-points, 4 steps): 12 s on 16 vCPUs (AMD EPYC).", "r²SCAN single point with band energies (6 atoms, 384 k-points, bands at 164 k-points): 19 s on 4 vCPUs (AMD EPYC).", "r²SCAN single point with density of states (6 atoms, 144 k-points, 1,152-point k-mesh for the density of states): 15 s on 4 vCPUs (AMD EPYC).", "r²SCAN+SOC single point with density of states (6 atoms, 144 k-points, 1,152-point k-mesh for the density of states): 27 s on 16 vCPUs (AMD EPYC).", "The learned potential PET-MAD, first guess at the structure, which DFT may not use (6 atoms): 14 s on 4 vCPUs (AMD EPYC).", "r²SCAN single point, 12 runs: from 8 s (6 atoms, 256 k-points, light settings) to 38 s (12 atoms, 128 k-points, spin-polarised, light settings) on 4 vCPUs (AMD EPYC), summing to 4.2 min.", "r²SCAN single point, 2 runs: 16 s (12 atoms, 128 k-points, spin-polarised, light settings) and 3.2 min (60 atoms, 4×4×4 k-mesh) on 16 vCPUs (AMD EPYC).", "r²SCAN relaxation (6 atoms, 294 k-points, 5 steps): 27 s on 4 vCPUs (AMD EPYC).", "r²SCAN relaxation, 2 runs: 12 s (6 atoms, 648 k-points, 4 steps) and 3.9 min (60 atoms, 3×3×3 k-mesh, 5 steps) on 16 vCPUs (AMD EPYC).", "r²SCAN single point with band energies (6 atoms, 384 k-points, bands at 164 k-points): 21 s on 4 vCPUs (AMD EPYC).", "The learned potential PET-MAD, relaxations of the shaken end members, with the choice of their supercell (60 atoms): 40 s on 4 vCPUs (AMD EPYC).", "icet and the learned potential PET-MAD, search for a special quasirandom structure, and its relaxation to start DFT from (60 atoms): 35 s on 4 vCPUs (AMD EPYC).", "Together these used 3.0 vCPU-hours.", "Of these, the runs added for a random alloy's supercell (methods run: r²SCAN, a learned potential) used 2.9 vCPU-hours.", "A calculation may also rest on runs that weren't added for it.", "Its runs, timed or not, include those on its pure end members."]}}